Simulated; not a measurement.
{"formula": "SnO2", "crystal": "SnO2", "space_group": "P4_2/mnm", "property": "how much a point defect lowers the lattice thermal conductivity", "of": {"defect": "Fe between the atoms", "charge": 3, "unpaired_electrons": 5, "masses_amu": {"Fe": 55.8}, "1e20_per_cm3_as_percent_of_the_atoms": 0.12}, "series": ["Defects between the atoms in SnO2, at a charge of +3, as scatterers of heat", "Fe between the atoms in SnO2, at each charge, as a scatterer of heat", "Fe between the atoms in different crystals, at a charge of +3, as a scatterer of heat"], "method": {"programs": "VASP 6.6.1 for the forces, phono3py 4.13 for three-phonon scattering and the Boltzmann equation, FourPhonon 1.3 for four-phonon scattering, and our own scripts for the sum over the three lowest branches, isotope scattering (by Tamura's formula), relaxations, force constants and T-matrix", "steps": ["The defect's spin and starting structure were taken from a separate search of ours in VASP, among several structures. By that search's energies in r²SCAN, set against HSE06's band edges, this is its stable charge for Fermi levels from 0.4 to 1.62 eV above the valence-band top, in a gap of 2.85 eV.", "It was relaxed in r²SCAN in supercells of 72 and 192 sites, and from r²SCAN's structure in HSE06 and in PBEsol in 72, each at that method's own lattice constants, in a uniform background charge, with its spin held. Its distances and stretching constants are given for the large supercell in r²SCAN, and for the small one in the other two. ", "In each of those, force constants were calculated for the guest and its first neighbours, and for any far-moved or spin-bearing atoms and their neighbours, by moves of ±0.02 Å, with symmetry used for equivalent atoms. In r²SCAN's small supercell that was done for the nearest 15 atoms, out to about the second neighbours, and every method takes the outer ones' part from there. HSE06 and PBEsol take the change from the small supercell to the large one from r²SCAN. Further out, to about 9 Å, the change in the force constants comes from the defect's strain and the pure crystal's third-order constants.", "Each phonon's rate of scattering is the T-matrix's, which holds to all orders for one defect in an endless crystal (after Mingo and others, 2010). It's averaged over the defect's orientations, multiplied by the concentration, and added to the phonon's other rates. A rate that is given for a frequency is a weighted mean over the phonons within about 12% of it, each scaled to it as the fourth power (or within about 20% and as the square, for the pure crystal's). So near a sharp resonance it can be far from the rate at that very frequency. Mass and bonds interfere, so their separate parts don't add up to the whole. A resonance here is a frequency at which one scattering channel's phase shift rises through an odd multiple of π/2, where that channel scatters as strongly as it can. It may be sharp or very broad, and is counted only if the shift goes on by at least 0.1π before it falls back. The shifts are found with the crystal's spectrum smoothed over about 0.2% of its highest frequency, so a resonance that needs a sharper feature of that spectrum, such as a flat band's edge, isn't counted. In 200 tests on coarser grids of frequencies and wavevectors, 96% gave the same result within 3%. In the others the lowest resonance moved by up to 60%, or was found on only one grid.", "The pure crystal was relaxed in each method, at 0 K and with no thermal expansion. HSE06's was relaxed in r²SCAN with the hybrid's change in the forces and stress added, as found in a supercell of 72 atoms.", "Its harmonic force constants come from moving each atom by ±0.02 Å, in r²SCAN in a supercell of 192 atoms. HSE06's and PBEsol's are those, plus the method's own difference from r²SCAN in 72 atoms. Each supercell has one k-point, away from Γ, and a cutoff of 420 eV. The dipoles' long-range part has VASP's Born charges in PBEsol, and the electronic permittivity in r²SCAN from our DFT code. It's multiplied by 1.06 in HSE06 and 0.89 in PBEsol, as fitted to their distant force constants.", "Its third- and fourth-order constants were fitted to the forces in small, randomly shaken supercells, in r²SCAN and in PBEsol. HSE06 has no fit of its own. It takes r²SCAN's, with the third order multiplied by 1.00, the ratio of the two methods' cubic forces in one shaken supercell.", "The conductivity is the lattice's alone, with three-phonon, four-phonon and natural isotope scattering, and is a mean over directions unless one is named. Relaxation times were summed over a mesh of 7,225 wavevectors, except in the three lowest branches, which our own script summed over 6,000 distinct ones that crowd towards Γ. There the three- and four-phonon rates are interpolated, with the three-phonon ones near Γ calculated on meshes two and four times as fine. For longer waves than were calculated, both are taken to fall as the square of the frequency. What the full solution of the Boltzmann equation adds to the relaxation times' result was taken from a mesh of 1,053 wavevectors, and the tunnelling between branches was added."], "known_error": "This method missed our pass mark against measurements at 300 K. For 11 impurities that give few free carriers, r²SCAN's added thermal resistivity is typically off by a factor of 1.6, either way, where the mark was 1.5. The worst three are off by 2.5 to 3, and the conductivity itself typically by 22%. Of 21 pairs of their samples that differ clearly, 15 are in the right order. A twelfth impurity gave no result. No oxide or interstitial is in that check. It's much worse for dopants that give free carriers. For five in Si, 3C-SiC and GaN, the measured added resistivity is typically four times r²SCAN's, and can be far more, probably because the carriers' own scattering is left out. So these values aren't those of a crystal with that many free carriers. The change in the force constants is cut off beyond the nearest atoms, in every method alike. Against r²SCAN's own forces for a frozen sound wave, on ten dopants, that put the bonds' part of the scattering off by about 10% in the middle of the acoustic band, and by a typical factor of 1.5 (2.7 at worst) at the lowest frequencies tested, either way. Against published calculations of 12 defects, r²SCAN's added resistivity is within 40% for nine. For three shallow dopants it's about two to four times smaller than theirs, which we haven't explained."}, "results": {"r²SCAN": {"mean_conductivity_at_300_K_without_free_carriers_W_per_m_K": {"pure": 47.4, "1e17 per cm³": 47.3, "1e18 per cm³": 46.8, "1e19 per cm³": 42.5, "1e20 per cm³": 26.4, "1e21 per cm³": 10.4}, "defects_per_cm3_that_lower_it_by": {"a tenth": 9.7e+18, "half": 1.4e+20}, "with_1e20_defects_per_cm3": {"fall_at_300_K_percent": 44, "added_thermal_resistivity_at_300_K_m_K_per_kW": 17, "conductivity_at_300_K_with_part_of_the_scattering_W_per_m_K": {"the change of the bonds alone, as if the guest had no mass": 26.2}, "other_conductivities_W_per_m_K": {"across c, at 300 K": {"pure": 41.5, "with_defects": 22.5}, "along c, at 300 K": {"pure": 59.2, "with_defects": 34.3}, "at 200 K": {"pure": 80.8, "with_defects": 36.5}, "at 400 K": {"pure": 33.2, "with_defects": 20.9}, "at 600 K": {"pure": 20.8, "with_defects": 15.0}, "with boundaries that limit free paths to 20 nm, at 300 K": {"pure": 12.1, "with_defects": 8.44}, "with boundaries that limit free paths to 100 nm, at 300 K": {"pure": 23.9, "with_defects": 13.4}, "with boundaries that limit free paths to 1000 nm, at 300 K": {"pure": 37.8, "with_defects": 19.4}}, "below_which_half_of_the_heat_is_carried_by_relaxation_times_at_300_K": {"frequency_THz": {"pure": 3.1}, "free_path_nm": {"pure": 80}}, "mean_scattering_rates_of_phonons_at_300_K_per_ns": {"1.5 THz": {"by_the_defects": 6.1, "by_their_bonds_alone": 5.5, "in_the_pure_crystal": 15}, "2 THz": {"in_the_pure_crystal": 26}, "3 THz": {"in_the_pure_crystal": 52}, "4 THz": {"in_the_pure_crystal": 90}, "6 THz": {"in_the_pure_crystal": 170}, "8 THz": {"by_their_bonds_alone": 170, "in_the_pure_crystal": 230}}}, "lowest_resonance": {"frequency_THz": 1.8}, "the_guest's_neighbours": [{"to": "2 O", "distance_Å": 1.89, "stretching_constant_eV_per_Å2": 12.0}, {"to": "4 O", "distance_Å": 2.09, "stretching_constant_eV_per_Å2": 1.6}], "principal_stiffnesses_against_moving_that_atom_alone_eV_per_Å2": {"Fe": [6.1, 13.8, 34.2]}}, "HSE06": {"mean_conductivity_at_300_K_without_free_carriers_W_per_m_K": {"pure": 47.9, "1e17 per cm³": 47.9, "1e18 per cm³": 47.3, "1e19 per cm³": 43.0, "1e20 per cm³": 26.8, "1e21 per cm³": 10.5}, "defects_per_cm3_that_lower_it_by": {"a tenth": 9.6e+18, "half": 1.4e+20}, "with_1e20_defects_per_cm3": {"fall_at_300_K_percent": 44, "added_thermal_resistivity_at_300_K_m_K_per_kW": 16, "conductivity_at_300_K_with_part_of_the_scattering_W_per_m_K": {"the change of the bonds alone, as if the guest had no mass": 26.6}, "other_conductivities_W_per_m_K": {"across c, at 300 K": {"pure": 41.7, "with_defects": 22.7}, "along c, at 300 K": {"pure": 60.4, "with_defects": 35.0}, "at 200 K": {"pure": 82.1, "with_defects": 37.1}, "at 400 K": {"pure": 33.6, "with_defects": 21.2}, "at 600 K": {"pure": 21.0, "with_defects": 15.2}, "with boundaries that limit free paths to 20 nm, at 300 K": {"pure": 12.4, "with_defects": 8.6}, "with boundaries that limit free paths to 100 nm, at 300 K": {"pure": 24.1, "with_defects": 13.5}, "with boundaries that limit free paths to 1000 nm, at 300 K": {"pure": 38.1, "with_defects": 19.6}}, "below_which_half_of_the_heat_is_carried_by_relaxation_times_at_300_K": {"frequency_THz": {"pure": 3.1}, "free_path_nm": {"pure": 83}}, "mean_scattering_rates_of_phonons_at_300_K_per_ns": {"1.5 THz": {"in_the_pure_crystal": 14}, "2 THz": {"in_the_pure_crystal": 25}, "3 THz": {"in_the_pure_crystal": 51}, "4 THz": {"in_the_pure_crystal": 90}, "6 THz": {"in_the_pure_crystal": 170}, "8 THz": {"in_the_pure_crystal": 220}}}, "lowest_resonance": {"frequency_THz": 2.0}, "the_guest's_neighbours": [{"to": "2 O", "distance_Å": 1.89, "stretching_constant_eV_per_Å2": 11.8}, {"to": "4 O", "distance_Å": 2.09, "stretching_constant_eV_per_Å2": 1.6}], "principal_stiffnesses_against_moving_that_atom_alone_eV_per_Å2": {"Fe": [6.9, 15.2, 35.7]}}, "PBEsol": {"mean_conductivity_at_300_K_without_free_carriers_W_per_m_K": {"pure": 38.6, "1e17 per cm³": 38.6, "1e18 per cm³": 38.1, "1e19 per cm³": 34.9, "1e20 per cm³": 22.2, "1e21 per cm³": 8.89}, "defects_per_cm3_that_lower_it_by": {"a tenth": 1e+19, "half": 1.5e+20}, "with_1e20_defects_per_cm3": {"fall_at_300_K_percent": 43, "added_thermal_resistivity_at_300_K_m_K_per_kW": 19, "conductivity_at_300_K_with_part_of_the_scattering_W_per_m_K": {"the change of the bonds alone, as if the guest had no mass": 21.8}, "other_conductivities_W_per_m_K": {"across c, at 300 K": {"pure": 33.7, "with_defects": 19.0}, "along c, at 300 K": {"pure": 48.3, "with_defects": 28.6}, "at 200 K": {"pure": 65.4, "with_defects": 30.6}, "at 400 K": {"pure": 27.1, "with_defects": 17.5}, "at 600 K": {"pure": 16.9, "with_defects": 12.5}, "with boundaries that limit free paths to 20 nm, at 300 K": {"pure": 10.9, "with_defects": 7.71}, "with boundaries that limit free paths to 100 nm, at 300 K": {"pure": 20.7, "with_defects": 11.9}, "with boundaries that limit free paths to 1000 nm, at 300 K": {"pure": 31.4, "with_defects": 16.8}}, "below_which_half_of_the_heat_is_carried_by_relaxation_times_at_300_K": {"frequency_THz": {"pure": 3.0}, "free_path_nm": {"pure": 68}}, "mean_scattering_rates_of_phonons_at_300_K_per_ns": {"1.5 THz": {"in_the_pure_crystal": 19}, "2 THz": {"in_the_pure_crystal": 33}, "3 THz": {"in_the_pure_crystal": 65}, "4 THz": {"in_the_pure_crystal": 110}, "6 THz": {"in_the_pure_crystal": 170}, "8 THz": {"in_the_pure_crystal": 310}}}, "lowest_resonance": {"frequency_THz": 1.1}, "the_guest's_neighbours": [{"to": "2 O", "distance_Å": 1.89, "stretching_constant_eV_per_Å2": 10.6}, {"to": "4 O", "distance_Å": 2.1, "stretching_constant_eV_per_Å2": 1.2}], "principal_stiffnesses_against_moving_that_atom_alone_eV_per_Å2": {"Fe": [4.9, 11.5, 30.2]}}}, "structure": {"host": {"cell_in_Å": {"r²SCAN": {"a": 4.765, "c": 3.207}, "HSE06": {"a": 4.756, "c": 3.194}, "PBEsol": {"a": 4.772, "c": 3.216}}, "sites_in_r²SCAN": [["Sn", "2a", 0.0, 0.0, 0.0], ["O", "4f", 0.3058, 0.3058, 0.0]], "starting_structure": "a measured one from the Crystallography Open Database"}, "the_guest's_place_in_r²SCAN_as_fractions_of_the_cell": [0.5, 0.0, 0.5], "nearby_atoms_in_r²SCAN_in_Å_from_the_guest_with_x_along_a_and_y_in_the_plane_of_a_and_b": [["Fe", 0.0, 0.0, 0.0], ["O", -1.57, -1.05, 0.0], ["O", 1.57, 1.05, 0.0], ["O", 0.79, -1.31, -1.43], ["O", -0.79, 1.31, -1.43], ["O", 0.79, -1.31, 1.42], ["O", -0.79, 1.31, 1.43], ["Sn", -0.07, -2.72, 0.0], ["Sn", 0.07, 2.72, 0.0], ["Sn", -2.52, 0.01, -1.65], ["Sn", 2.52, -0.01, -1.65], ["Sn", -2.52, 0.01, 1.65], ["Sn", 2.52, -0.01, 1.65], ["O", 3.3, -0.93, 0.0], ["O", -3.3, 0.93, 0.0]]}, "notes": {"on all the methods": ["These values are for this defect alone, spread at random, with no clusters or precipitates. The higher concentrations may be far more than the crystal can dissolve.", "A charged defect comes with free carriers or with other defects that balance its charge, and their own scattering is left out, as is any heat that carriers conduct. For a shallow dopant, the free carriers can scatter more than the dopant does.", "The charge's pull on the ions is included only within the supercell. In 16 tests in r²SCAN, carrying it on to 11 Å by Coulomb's law typically raised the added resistivity by about 10% (from −4 to +21%), so it's probably a little low here, unless other charges screen that pull. The rates at the lowest frequencies typically rose by half, and at most nearly threefold, while some others fell. In 56 more tests it moved the lowest resonance by over 10% in about a tenth, and at most by a factor of two.", "Scattering by the defect's spin, or by its hopping between equivalent distortions, is left out.", "Spin–orbit coupling is left out.", "In r²SCAN, the added resistivity at 1e20 per cm³ changes by 2.2% without the finest mesh of wavevectors, by relaxation times, and by 2% if the second neighbours' own force constants come from the strain alone.", "The pure crystal's own force constants and scattering rates were calculated once beforehand, in 563 core-hours, which the runs below leave out.", "VASP prints its BRMIX warning once in a charged cell's first, rough run, since that starts from neutral atoms' density. That one is harmless."], "on PBEsol": ["The guest is held so loosely that it would move by 0.23 Å (root mean square) along its softest direction at 300 K, against 0.10 Å in the pure crystal. Harmonic force constants describe that poorly, so these values are rough."]}, "run_times": ["r²SCAN relaxation in VASP (73 atoms): 1,305 s on 16 vCPUs (AMD EPYC).", "r²SCAN force constants in VASP, 6 runs (73 atoms): 788 to 1,166 s each on 16 vCPUs (AMD EPYC).", "the change in the force constants, and the supercell's stability, 4 runs: 1 to 2 s each on 4 vCPUs (AMD EPYC, Intel Xeon).", "r²SCAN relaxation in VASP, 2 runs (193 atoms): 4,118 to 5,801 s each on 32 vCPUs (AMD EPYC).", "r²SCAN force constants in VASP, 4 runs (193 atoms): 7,529 to 9,075 s each on 32 vCPUs (AMD EPYC, Intel Xeon).", "the T-matrix, and the Boltzmann equation in phono3py, 3 runs: 193 to 302 s each on 16 vCPUs (AMD EPYC, Intel Xeon).", "the scattering's phase shifts, for any resonances, 3 runs: 70 to 86 s each on 16 vCPUs (AMD EPYC, Intel Xeon).", "HSE06 relaxation in VASP (73 atoms): 1,826 s on 32 vCPUs (AMD EPYC).", "HSE06 single point, with the orbitals' phases, in VASP (73 atoms): 1,084 s on 32 vCPUs (AMD EPYC).", "HSE06 force constants in VASP, 4 runs (73 atoms): 1,827 to 3,656 s each on 32 vCPUs (AMD EPYC, Intel Xeon).", "PBEsol relaxation in VASP (73 atoms): 490 s on 16 vCPUs (AMD EPYC).", "PBEsol force constants in VASP (73 atoms): 2,906 s on 16 vCPUs (AMD EPYC)."]}